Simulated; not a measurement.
{"formula": "YBi", "space_group": "Fm-3m", "property": "Seebeck coefficient against doping and temperature", "of": {"carriers": "electrons"}, "method": {"name": "Boltzmann equation at a constant relaxation time, on r²SCAN's bands with spin–orbit coupling and without rVV10", "program": "The DFT code and BoltzTraP2 26.3.1", "known_error": "In our tests on six undoped semimetals at 300 K, it had the wrong sign in four, and missed the measured coefficients by 9 to 177 μV/K. In later tests with the DFT code on ScAs and WSi₂, whose bands overlap by over 1 eV, it had the right signs, and missed their small coefficients by up to 7 μV/K. Our only test on a doped crystal whose bands overlap by over 0.1 eV in r²SCAN was Cu₃SbSe₄, which is really a semiconductor, and there it missed measured coefficients by up to 340 μV/K."}, "notes": ["Each mass is that of one parabolic band with as many electrons and the same conductivity or Seebeck coefficient. Those are of the electrons alone, and count the undoped crystal's own among them.", "While one sign of carrier conducts, the coefficient depends on how the relaxation time changes with energy, and not on its length. The second set of values has scattering in proportion to the density of states, which in doped crystals missed measurements by more, nearly always falling short, and sometimes had the wrong sign. Among undoped semimetals it had the measured sign in CoSi, NbP, NbAs, TaAs and ScAs, but on r²SCAN's bands not in Fe₂VAl.", "Doping only moves the Fermi level in the static crystal's bands, which is crude at 10²¹ per cm³. Phonon drag and polarons are left out, and whether the crystal can be so doped or so heated isn't calculated."], "caution": "Some of these results are doubtful; see the notes after them.", "values": {"net_doping_per_cm3": [1e+18, 1e+19, 1e+20, 1e+21], "seebeck_coefficient_microvolt_per_K": {"300 K": [-7, -7, -7, -9], "600 K": [-13, -13, -14, -17], "900 K": [-19, -19, -20, -25]}, "seebeck_coefficient_with_scattering_by_density_of_states_microvolt_per_K": {"300 K": [0, 0, 0, 0], "600 K": [1, 1, 0, 0], "900 K": [1, 1, 1, 0]}, "conductivity_over_relaxation_time_1e18_per_ohm_m_s": {"300 K": [130, 130, 130, 160], "600 K": [130, 130, 130, 160], "900 K": [130, 130, 130, 160]}, "undoped_seebeck_coefficient_microvolt_per_K": {"300 K": -7, "600 K": -13, "900 K": -19}, "undoped_seebeck_coefficient_with_scattering_by_density_of_states_microvolt_per_K": {"300 K": 0, "600 K": 1, "900 K": 1}, "undoped_conductivity_over_relaxation_time_1e18_per_ohm_m_s": {"300 K": 130, "600 K": 130, "900 K": 130}, "undoped_carriers_of_each_sign_per_cm3": {"300 K": 6.1e+20, "600 K": 6.2e+20, "900 K": 6.5e+20}, "fermi_level_above_the_conduction_band_bottom_eV": {"300 K": [0.44, 0.44, 0.46, 0.64], "600 K": [0.44, 0.44, 0.46, 0.63], "900 K": [0.43, 0.43, 0.45, 0.63]}, "conductivity_mass_in_electron_masses": {"300 K": [0.26, 0.26, 0.27, 0.33], "600 K": [0.27, 0.27, 0.28, 0.33], "900 K": [0.28, 0.28, 0.28, 0.34]}, "seebeck_mass_in_electron_masses": {"300 K": [0.59, 0.59, 0.6, 0.71], "600 K": [0.6, 0.6, 0.61, 0.72], "900 K": [0.62, 0.62, 0.63, 0.72]}, "highest_power_factor_over_relaxation_time_1e10_W_per_m_K2_s": {"300 K": 1.2, "600 K": 4.7, "900 K": 10}, "doping_at_that_power_factor_per_cm3": {"300 K": 1e+21, "600 K": 1e+21, "900 K": 1e+21}, "seebeck_coefficient_at_that_power_factor_microvolt_per_K": {"300 K": -9, "600 K": -17, "900 K": -25}, "overlap_of_these_bands_eV": 1.42}, "structure": {"cell": {"a": 6.293}, "sites": [["Y", "4a", 0, 0, 0], ["Bi", "4b", 0.5, 0.5, 0.5]], "relaxed_in": "r²SCAN+rVV10", "starting_structure": "a calculated one from the Materials Project"}, "ground_state": {"method": "r²SCAN+rVV10", "program": "dft", "energy_above_hull_meV_per_atom": 0, "magnetic_order": "none"}, "notes_on_the_results": {"notes": ["The undoped crystal's own electrons and holes change the coefficient by 10 μV/K or more up to 10²¹ per cm³ at 300 K, up to 10²¹ at 600 K and up to 10²¹ at 900 K, and the second set's often at heavier doping and lower temperature too. Those values hang on the overlap, and on giving electrons and holes the same relaxation time. r²SCAN can close a real gap. HSE06 gives these bands no gap.", "The bands have an overlap of 1.42 eV, against an overlap of 0.92 eV without spin–orbit coupling. A narrow gap or an overlap can change much with the method, and these results with it.", "Within 0.3 eV of their bottom, the conduction bands have minima at X (3 valleys). Valleys with a barrier of under 15 meV between them count as one.", "BoltzTraP2 interpolated the bands from 632 k-points that symmetry leaves distinct, and misses further points in and around the overlap by about 1 meV.", "If the real crystal has a gap, even HSE06 may leave it too narrow or closed, since the structure was relaxed without one, which can move the bonds that set it.", "The undoped values hang on the overlap, and the coefficient above all on the assumption that electrons and holes have the same relaxation time. At 600 and 900 K the two sets disagree even in its sign, so the bands alone don't settle it.", "The highest power factor is sought among the dopings of 10¹⁷ to 10²¹ per cm³ that give the coefficient the carriers' own sign, and leave the Fermi level within 0.5 eV of the overlap. At 300, 600 and 900 K it is still rising at one of those limits. At 300, 600 and 900 K its coefficient is under 100 μV/K in size, so the carriers' own conduction of heat would leave a poor thermoelectric.", "The remaining notes are on the crystal's structure and ground state.", "Spin–orbit coupling takes the ground state's density of states at the Fermi level from 0.11 to 0.15 per eV per atom."]}, "run_times": {"this_property": ["r²SCAN single point, 2 runs (2 atoms): 4 s (5×5×5 k-mesh) and 6 s (15×15×15 k-mesh) on 4 vCPUs (AMD EPYC).", "r²SCAN single point with band energies (2 atoms, 9×9×9 k-mesh, bands at 132 k-points): 5 s on 4 vCPUs (AMD EPYC).", "r²SCAN+SOC single point with band energies, 4 runs (2 atoms, 9×9×9 k-mesh): from 11 s (bands at 35 k-points) to 20 s (bands at 241 k-points) on 4 vCPUs (AMD EPYC), summing to 63 s.", "BoltzTraP2, band interpolation and Boltzmann transport (2 atoms, 8 bands, 632 irreducible k-points): 46 s on 4 vCPUs (AMD EPYC).", "BoltzTraP2, band interpolation and search for valleys (2 atoms, 8 bands, 632 irreducible k-points): 45 s on 4 vCPUs (AMD EPYC).", "Together these used 11 vCPU-minutes."]}}